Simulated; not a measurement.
{"title": "On CuCl₂(001), one Cu atom takes 1 Br in exchange for the surface's halide", "sort": "ligand exchange", "process": "A model of a step in thermal atomic layer etching. Materials and reagents are varied systematically, so this pair needn't be a known or workable etch.", "surface": "CuCl₂(001). The reacting atom is one of the top Cu atoms, chosen for its low coordination. It starts with 4 Cl as neighbours, of which no Cl is terminal.", "notation": "Each energy is that of its equation's right side less the left, so it's negative where energy is released. What isn't in square brackets is a gas.", "series": [{"series": "On chlorides, heavier halides and chlorinated surfaces, a metal atom takes 1 Br in exchange for the surface's halide", "what_changes": "the surface", "here": "CuCl₂(001)"}, {"series": "On CuCl₂(001), one Cu atom takes 1 of an anionic ligand in exchange for the surface's halide", "what_changes": "the ligand", "here": "Br"}, {"series": "On CuCl₂(001), one Cu atom takes one Br after another", "what_changes": "their number", "here": 1}], "method": {"slab": "The slab was cut from the crystal, at r²SCAN+rVV10's lattice, as a stoichiometric and nonpolar one whose ending the learned potential PET-MAD chose. Both its sides were relaxed in r²SCAN+rVV10 before its lowest atoms were held. Its ions start in high spin, all parallel. The searches for lower electronic states keep that order, and no Hubbard U is used. For this record DFT relaxed all but the 30 held atoms of the slab's 90 (Cu₃₀Cl₆₀), in a periodic cell of 13.04 by 13.04 Å at 101° (1.67 nm²) that is 27.5 Å high.", "dft": "Plane-wave PAW DFT in our DFT code, with a cutoff of 570 eV (around which the plane waves fade out), the Γ point alone, Gaussian smearing of 0.02 eV and a dipole correction. Each gas is one molecule in a box, at the same cutoff. Structures were converged on r²SCAN+rVV10's own forces, to 0.03 eV/Å unless a doubt says otherwise, by our optimiser, in which a learned potential only chooses the next point. Each energy is then a single point with a search for lower electronic states, magnetic ones included. The values in HSE06-D3(BJ), rev-vdW-DF2 and RPBE are such single points on r²SCAN+rVV10's structures, and not those methods' own minima or saddles. RPBE has no dispersion term, so can put a state that dispersion binds, as it does a large adsorbed molecule, far too high.", "search": "Each changed surface was searched with the potential PET-MAD-S 1.6, learned from r²SCAN without spin, with D3(BJ) added, in 144 to 480 relaxations from random starts, short hot dynamics, ligands placed anew and hops of anions. The lowest forms were then annealed and ranked again by a second learned potential, for further starts. Only forms in which every ligand is whole and bonded to the reacting atom, and no other metal atom has moved by over 1.6 Å, were counted. Those counts include a deeper search, from new starts and with more moves of anions, for the surface without its Cu atom and 2 Cl. The vacancy was also searched without the limit on moves, which gained 0.1 eV at most. Molecules' shapes and spins were searched with the learned potential OrbMol-v2. DFT relaxed the lowest one or few of each, and its own lowest is given. A lower form may exist.", "crystal": "The bulk crystal is CuCl₂ in the space group C2/m, relaxed in r²SCAN+rVV10, with a 7×7×4 mesh of k-points. It starts as a ferromagnet, and its largest moment in μB ends at 0.7 in HSE06-D3(BJ), 0.5 in RPBE, 0.5 in rev-vdW-DF2 and 0.6 in r²SCAN+rVV10."}, "known_errors": ["This sort missed our check against the temperatures at which chlorosilanes and TiCl₄ begin to etch fluoride powders, which tests only an order. Over 17 cases, the energy of an atom's whole removal from one flat face in r²SCAN+rVV10 put 28 of 38 like pairs (74%) in the measured order, where the mark was 75% and chance gives 50%. Those cases rest on seven slabs, and no other ligand or sort of surface was tested.", "A search with twice the effort and another seed led DFT to a form of one of the changed surfaces over 0.1 eV lower in 11 of 46 repeated cases (by up to 1.33 eV). Those repeats were made without any deeper search. On halides, slabs with 1.5 to 2.1 times the atoms changed 12 cases' energies by 0.076 eV on average (2.1% of their mean size), and by at most 0.22. VASP, on the same structures and where it found the same total moments, changed 26 cases' energies by 0.035 eV on average (1.3% of their mean size), and by at most 0.18. A finer k-mesh changed 24 cases' energies by 0.007 eV on average (0.2% of their mean size), and by at most 0.08.", "With two or more ligands on the atom, one search alone can miss a far lower form. ", "Molecules and crystals passed our check of the changes between like cases, against measured or tabulated enthalpies, which include the vibrations that these energies lack. r²SCAN+rVV10's mean errors, with their shares of the enthalpies' mean size, were 0.17 eV (5%) for 19 sublimations of halides, 0.10 eV (9%) for 13 gaseous dimers and adducts, 0.31 eV (33%) for 9 gas reactions that each exchange two to four F for Cl (half of it from InF₃ alone) and 0.33 eV (35%) for 4 reactions that form gaseous acetylacetonates. In the first two groups its values mostly lie above the enthalpies. On r²SCAN+rVV10's structures the four shares were 4, 8, 50 and 52% in HSE06-D3(BJ); 11, 10, 39 and 46% in rev-vdW-DF2; 43, 42, 41 and 53% in RPBE; 4, 5, 35 and 24% in ωB97M-V.", "Energies are electronic ones, extrapolated to no smearing, with no zero-point, thermal or entropy terms and no spin–orbit coupling. They hold for this slab and coverage, and the slab's size wasn't varied for this case.", "These are differences between minima. No barrier was calculated, nor any decomposition of the ligands, and each gas is the one written molecule, though some would condense or form larger ones."], "values": [{"quantity": "energy to take up the last ligand from its acid", "definition": "[the starting surface] + HBr → [the surface with 1 Br on its Cu atom and 1 Cl fewer] + HCl", "eV": {"r²SCAN+rVV10": -0.14, "HSE06-D3(BJ)": -0.19, "rev-vdW-DF2": -0.16, "RPBE": -0.08}, "agreement": "The 3 methods with dispersion agree on the sign, and span 0.05 eV, or 36% of r²SCAN+rVV10's value. RPBE, without dispersion, has the same sign as r²SCAN+rVV10."}, {"quantity": "energy for the atom to leave with its ligands", "definition": "[the surface with 1 Br on its Cu atom and 1 Cl fewer] → [the surface without its Cu atom and 2 Cl] + CuClBr", "eV": {"r²SCAN+rVV10": 3.5, "HSE06-D3(BJ)": 3.68, "rev-vdW-DF2": 2.72, "RPBE": 1.11}, "agreement": "The 3 methods with dispersion agree on the sign, and span 0.96 eV, or 27% of r²SCAN+rVV10's value. RPBE, without dispersion, has the same sign as r²SCAN+rVV10."}, {"quantity": "energy for the atom to leave as its plain halide", "definition": "[the starting surface] → [the surface without its Cu atom and 2 Cl] + CuCl₂", "eV": {"r²SCAN+rVV10": 3.57, "HSE06-D3(BJ)": 3.71, "rev-vdW-DF2": 2.79, "RPBE": 1.26}, "agreement": "The 3 methods with dispersion agree on the sign, and span 0.92 eV, or 26% of r²SCAN+rVV10's value. RPBE, without dispersion, has the same sign as r²SCAN+rVV10."}, {"quantity": "energy of the whole removal from this site", "definition": "[the starting surface] + HBr → [the surface without its Cu atom and 2 Cl] + CuClBr + HCl", "eV": {"r²SCAN+rVV10": 3.35, "HSE06-D3(BJ)": 3.49, "rev-vdW-DF2": 2.56, "RPBE": 1.03}, "agreement": "The 3 methods with dispersion agree on the sign, and span 0.93 eV, or 28% of r²SCAN+rVV10's value. RPBE, without dispersion, has the same sign as r²SCAN+rVV10."}, {"quantity": "energy of the whole removal from the bulk crystal", "definition": "[one Cu atom's share of the bulk crystal] + HBr → CuClBr + HCl", "eV": {"r²SCAN+rVV10": 1.8, "HSE06-D3(BJ)": 1.89, "rev-vdW-DF2": 1.34, "RPBE": 0.3}, "agreement": "The 3 methods with dispersion agree on the sign, and span 0.55 eV, or 31% of r²SCAN+rVV10's value. RPBE, without dispersion, has the same sign as r²SCAN+rVV10."}], "notes": ["In 4 of the slabs the program warned of a lower magnetic state than the order that is kept.", "In RPBE and rev-vdW-DF2 a slab has next to no gap where r²SCAN+rVV10 gives it one, so those values are less sure.", "HSE06-D3(BJ)'s values are less sure, since the program warned of the surface without its Cu atom and 2 Cl (lower energy magnetic state).", "rev-vdW-DF2's values are less sure, since the program warned of the starting surface, the surface with 1 Br on its Cu atom and 1 Cl fewer, the surface without its Cu atom and 2 Cl, CuClBr and CuCl₂ (lower energy magnetic state, fractionally occupied shell).", "RPBE's values are less sure, since the program warned of the starting surface, the surface with 1 Br on its Cu atom and 1 Cl fewer, the surface without its Cu atom and 2 Cl and CuCl₂ (lower energy magnetic state, changed orbitals)."], "states": {"about": "All of these are r²SCAN+rVV10's, unless a key names another method. An atom's number is its place in the cell, and a bonded neighbour is any atom within about 1.3 times the sum of the covalent radii. Atoms' moments are Hirshfeld's. A slab's gap and edges are those of the whole thin slab at its k-points, surface states and underside included, so they aren't the material's own. Where a molecule has no bound empty level, its LUMO is a state of its box. The dipole is the whole cell's, and is positive where its positive end is on top. Numbers differ from state to state. Positions are those of the reacting atom, its ligands and their bonded neighbours, or of the atoms around a vacancy, with the vacuum along +z.", "each": [{"state": "the starting surface", "formula": "Cu₃₀Cl₆₀", "bonded_neighbours_Å": {"Cu22": "Cl46 2.28, Cl54 2.28, Cl73 2.28, Cl81 2.28"}, "bonds_that_tie_it_to_the_surface_Å": {"Cu22": [2.28, 2.28, 2.28, 2.28]}, "bader_charges_e": {"Cu22": 1.01}, "moments_muB": {"cell": 30.0, "Cu22": 0.58, "sizes on the other Cu": "0.58 to 0.58"}, "gap_eV": {"r²SCAN+rVV10": 0.87, "HSE06-D3(BJ)": 2.53}, "band_edges_from_the_vacuum_eV": {"r²SCAN+rVV10": {"highest_filled": -7.12, "lowest_empty": -6.25}, "HSE06-D3(BJ)": {"highest_filled": -7.99, "lowest_empty": -5.46}}, "dipole_e_Å": 0.0, "positions_Å": "Cu22 5.84 7.99 13.11; Cl46 7.50 8.77 11.75; Cl54 5.40 6.21 11.75; Cl73 6.27 9.77 14.47; Cl81 4.18 7.21 14.47"}, {"state": "the surface with 1 Br on its Cu atom and 1 Cl fewer", "formula": "Cu₃₀BrCl₅₉", "other_starts_relaxed_by_dft_lie_higher_by_eV": [0.01, 0.01, 1.7], "bonded_neighbours_Å": {"Cu22": "Cl80 2.27, Cl72 2.28, Cl53 2.28, Br90 2.41"}, "bonds_that_tie_it_to_the_surface_Å": {"Cu22": [2.27, 2.28, 2.28]}, "ligands'_bonds_to_metal_atoms_Å": ["Br: Br90–Cu18 2.41, Br90–Cu22 2.41"], "rise_from_its_starting_place_Å": 0.05, "bader_charges_e": {"Cu22": 0.97, "Br90": -0.39}, "moments_muB": {"cell": 30.0, "Cu22": 0.56, "Br90": 0.27, "sizes on the other Cu": "0.56 to 0.58"}, "gap_eV": {"r²SCAN+rVV10": 0.81, "HSE06-D3(BJ)": 2.45}, "band_edges_from_the_vacuum_eV": {"r²SCAN+rVV10": {"highest_filled": -7.03, "lowest_empty": -6.22}, "HSE06-D3(BJ)": {"highest_filled": -7.87, "lowest_empty": -5.42}}, "dipole_e_Å": 0.04, "positions_Å": "Cu18 7.94 10.58 13.15; Cu22 5.81 7.97 13.15; Cl53 5.39 6.22 11.75; Cl72 7.46 8.80 11.82; Cl80 4.14 7.19 14.48; Br90 6.25 9.79 14.69"}, {"state": "HBr", "formula": "HBr", "bonded_neighbours_Å": {"H1": "Br2 1.42"}, "bader_charges_e": {"H1": 0.13, "Br2": -0.13}}, {"state": "HCl", "formula": "HCl", "bonded_neighbours_Å": {"H1": "Cl2 1.28"}, "bader_charges_e": {"H1": 0.29, "Cl2": -0.29}}, {"state": "the surface without its Cu atom and 2 Cl", "formula": "Cu₂₉Cl₅₈", "other_starts_relaxed_by_dft_lie_higher_by_eV": [0.18, 0.59], "bonded_neighbours_Å": {"Cl53": "Cu24 2.13, Cu10 2.65", "Cl45": "Cu18 2.13, Cu6 2.65", "Cu24": "Cl53 2.13, Cl84 2.23, Cl61 2.26, Cl81 2.55", "Cu18": "Cl45 2.13, Cl69 2.23, Cl39 2.26, Cl70 2.55", "Cu10": "Cl54 2.27, Cl51 2.28, Cl62 2.29, Cl59 2.32, Cl53 2.65", "Cu6": "Cl54 2.27, Cl51 2.28, Cl46 2.29, Cl43 2.32, Cl45 2.65"}, "moments_muB": {"cell": 29.0, "sizes on the other Cu": "0.57 to 0.59"}, "gap_eV": {"r²SCAN+rVV10": 0.5, "HSE06-D3(BJ)": 2.05}, "dipole_e_Å": 0.07, "positions_Å": "Cu6 9.26 7.32 13.03; Cu10 7.19 4.78 13.03; Cu18 7.91 10.75 12.78; Cu24 3.55 5.42 12.78; Cl45 7.45 8.87 11.88; Cl53 5.30 6.25 11.88"}, {"state": "CuClBr", "formula": "CuBrCl", "bonded_neighbours_Å": {"Cu1": "Cl2 2.04, Br3 2.17"}, "bader_charges_e": {"Cu1": 0.79, "Cl2": -0.45, "Br3": -0.34}, "moments_muB": {"molecule": 1.0, "Cu1": 0.46, "Br3": 0.3, "Cl2": 0.24}, "homo_lumo_gap_eV": {"r²SCAN+rVV10": 0.37, "HSE06-D3(BJ)": 1.85}, "positions_Å": "Cu1 8.02 7.99 8.44; Cl2 8.49 7.86 6.46; Br3 7.53 8.15 10.54"}, {"state": "CuCl₂", "formula": "CuCl₂", "bonded_neighbours_Å": {"Cu1": "Cl2 2.03, Cl3 2.03"}, "bader_charges_e": {"Cu1": 0.87, "Cl3": -0.43}, "moments_muB": {"molecule": 1.0, "Cu1": 0.49, "Cl2": 0.26, "Cl3": 0.26}}]}, "run_times": ["r²SCAN+rVV10 relaxation in our DFT code, with the learned potential PET-MAD choosing the steps, 12 runs (87 to 90 atoms): 189 to 607 s each on 16 vCPUs (AMD EPYC, Intel Xeon).", "r²SCAN+rVV10 single point in our DFT code, with a search for lower electronic states, 12 runs (87 to 90 atoms): 120 to 422 s each on 16 vCPUs (AMD EPYC, Intel Xeon, Intel Xeon 6975P-C).", "search for low forms with the learned potential PET-MAD and D3(BJ), 5 runs (87 to 90 atoms): 427 to 1,837 s each on 16 vCPUs (AMD EPYC, Intel Xeon).", "search for low forms with the learned potential PET-MAD and D3(BJ) (90 atoms): 885 s on 32 vCPUs (Intel Xeon).", "rev-vdW-DF2 single point in our DFT code, with a search for lower electronic states, 4 runs (87 to 90 atoms): 92 to 169 s each on 16 vCPUs (AMD EPYC).", "RPBE single point in our DFT code, with a search for lower electronic states, 4 runs (87 to 90 atoms): 75 to 102 s each on 16 vCPUs (AMD EPYC).", "HSE06-D3(BJ) single point in our DFT code, with a search for lower electronic states, 3 runs (87 to 90 atoms): 19 to 24 s each on one H200.", "anneals by molecular dynamics, and relaxations with a learned potential, and not DFT, 3 runs (87 to 90 atoms): 73 to 116 s each on one shared H100.", "HSE06-D3(BJ) single point in our DFT code, with a search for lower electronic states (90 atoms): 504 s on 16 vCPUs (Intel Xeon).", "search for a molecule's low forms with the learned potential OrbMol-v2, 4 runs (2 to 3 atoms): 9 to 11 s each on 8 vCPUs (AMD EPYC).", "r²SCAN+rVV10 relaxation of a molecule in our DFT code, with the learned potential OrbMol-v2 choosing the steps, 4 runs (2 to 3 atoms): 13 to 62 s each on 16 vCPUs (AMD EPYC).", "r²SCAN+rVV10 single point of a molecule in our DFT code, with a search for lower electronic states, 4 runs (2 to 3 atoms): 36 to 113 s each on 8 vCPUs (AMD EPYC).", "rev-vdW-DF2 single point of a molecule in our DFT code, with a search for lower electronic states, 4 runs (2 to 3 atoms): 19 to 134 s each on 8 vCPUs (AMD EPYC).", "RPBE single point of a molecule in our DFT code, with a search for lower electronic states, 4 runs (2 to 3 atoms): 9 to 74 s each on 8 vCPUs (AMD EPYC).", "HSE06-D3(BJ) single point of a molecule in our DFT code, with a search for lower electronic states, 2 runs (2 atoms): 17 to 21 s each on 8 vCPUs (AMD EPYC).", "ωB97M-V single point of a molecule in our DFT code, with a search for lower electronic states, 2 runs (2 atoms): 59 to 60 s each on 8 vCPUs (AMD EPYC).", "HSE06-D3(BJ) single point of a molecule in our DFT code, with a search for lower electronic states (3 atoms): 66 s on 16 vCPUs (Intel Xeon).", "ωB97M-V single point of a molecule in our DFT code, with a search for lower electronic states (3 atoms): 2,458 s on 16 vCPUs (Intel Xeon).", "HSE06-D3(BJ) single point of a molecule in our DFT code, with a search for lower electronic states (3 atoms): 17 s on one H200.", "ωB97M-V single point of a molecule in our DFT code, with a search for lower electronic states (3 atoms): 19 s on one H200.", "r²SCAN+rVV10 single point of the bulk crystal in our DFT code, with a search for lower electronic states (3 atoms): 8 s on 16 vCPUs (AMD EPYC).", "rev-vdW-DF2 single point of the bulk crystal in our DFT code, with a search for lower electronic states (3 atoms): 7 s on 16 vCPUs (AMD EPYC).", "RPBE single point of the bulk crystal in our DFT code, with a search for lower electronic states (3 atoms): 7 s on 16 vCPUs (AMD EPYC).", "HSE06-D3(BJ) single point of the bulk crystal in our DFT code, with a search for lower electronic states (3 atoms): 12 s on one H100."]}